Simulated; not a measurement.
{"formula": "Fe3ZnC", "space_group": "R-3m", "property": "Raman spectrum", "method": {"name": "harmonic modes at Γ, from force constants by displacements in r²SCAN", "program": "The DFT code, with our own scripts for the modes and their symmetries", "known_error": "In our tests on 8 metals, half of 23 measured Raman lines were met within 2.1%, but three were 13 to 15% off."}, "notes": ["Scattering by magnons is left out.", "The k-points can move a metal's low modes far: in our tests a denser mesh raised one by half in one metal, and made a large imaginary one real in another.", "The remaining notes are on the crystal's structure and ground state.", "r²SCAN puts the magnetic metals Cr, Fe and Co too low in energy beside many of their compounds, so one that has been made can seem unstable, most of all where that element is among its competing phases.", "r²SCAN can give a metal moments that are too large, or that the real one lacks, and can choose the wrong order."], "structure": {"cell": {"a": 5.298, "c": 6.99}, "sites": [["Fe", "9d", 0.5, 0, 0.5], ["Zn", "3b", 0, 0, 0.5], ["C", "3a", 0, 0, 0]], "relaxed_in": "r²SCAN", "starting_structure": "a calculated one from the Materials Project"}, "values": {"lines_allowed_by_symmetry": 0, "strongest_line_cm-1": null, "strongest_line_percent_of_area": null, "strongest_line_efficiency_1e-9_per_cm_per_sr": 0, "total_efficiency_1e-9_per_cm_per_sr": 0, "lines": [], "optical_modes_by_where_symmetry_allows_them": {"infrared": "3A2u + 4Eu", "neither Raman nor infrared": "A1u"}}, "ground_state": {"method": "r²SCAN", "program": "dft", "energy_above_hull_meV_per_atom": 97, "magnetic_order": "antiferromagnetic"}, "notes_on_the_results": {"notes": ["There is no first-order Raman line. Weaker scattering by pairs of phonons isn't calculated.", "A separate calculation of its harmonic spectrum, by frozen waves, found no imaginary mode at its own wavevectors.", "The remaining notes are on the crystal's structure and ground state.", "The crystal's relaxation began in space group Pm-3m with 5 atoms in the primitive cell, and didn't keep that symmetry."]}, "run_times": {"this_property": ["r²SCAN finite-difference Γ-point phonons with their ground state (10 atoms, 800 k-points, spin-polarised): 8.8 min on 16 vCPUs (AMD EPYC)."]}}